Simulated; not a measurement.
{"formula": "MnIn2AlS6", "space_group": "C2/c", "property": "electric field gradients and quadrupole couplings", "method": {"name": "r²SCAN", "program": "dft", "known_error": "In our tests on 74 crystals, none a known magnet or with a U, 83 quadrupole couplings lay typically 10% from the measured ones, but small ones can be far off, and in four salts with nearly degenerate d orbitals Fe's Mössbauer splittings were mostly 1.6 to 3 times too large."}, "notes": ["The gradients are for atoms at rest. Vzz is the tensor's principal value of largest size. A coupling is the size of eQVzz/h, for the isotope's tabulated quadrupole moment Q (Stone, IAEA, INDC(NDS)-0833, 2021). A site's number counts its element's sites in the structure's order.", "Spin–orbit coupling is left out, which can move the gradients at and beside In. In our tests it moved some heavy elements' by next to nothing, and Bi's in Bi₂Se₃ by over half.", "The remaining notes are on the crystal's structure and ground state.", "r²SCAN can choose the wrong magnetic order, or give one to a crystal that really has none."], "caution": "Some of these results are doubtful; see the notes after them.", "structure": {"cell": {"a": 11.94, "b": 10.813, "c": 6.6, "beta": 95.35}, "sites": [["Mn", "4e", 0, 0.0855, 0.25], ["In", "8f", 0.1824, 0.4018, 0.2855], ["Al", "4e", 0, 0.7521, 0.25], ["S", "8f", 0.108, 0.0823, 0.6238], ["S", "8f", 0.1115, 0.2256, 0.0811], ["S", "8f", 0.1297, 0.3946, 0.6373]], "relaxed_in": "r²SCAN", "starting_structure": "a calculated one from the Alexandria database"}, "values": {"sites": {"Mn": {"Vzz_1e21_V_per_m2": 0.67, "asymmetry": 0.97, "isotope": "55Mn", "quadrupole_coupling_size_MHz": 5.32, "highest_NQR_line_MHz": 1.42}, "In": {"Vzz_1e21_V_per_m2": -6.34, "asymmetry": 0.82, "isotope": "115In", "quadrupole_coupling_size_MHz": 118, "highest_NQR_line_MHz": 18.6}, "Al": {"Vzz_1e21_V_per_m2": 0.71, "asymmetry": 0.16, "Vzz_axis": "towards a neighbouring S", "isotope": "27Al", "quadrupole_coupling_size_MHz": 2.51, "highest_NQR_line_MHz": 0.748}, "S1": {"Vzz_1e21_V_per_m2": 6.44, "asymmetry": 0.82, "isotope": "33S", "quadrupole_coupling_size_MHz": 10.8, "highest_NQR_line_MHz": 5.99}, "S2": {"Vzz_1e21_V_per_m2": -11.1, "asymmetry": 0.65, "isotope": "33S", "quadrupole_coupling_size_MHz": 18.7, "highest_NQR_line_MHz": 9.97}, "S3": {"Vzz_1e21_V_per_m2": -13.6, "asymmetry": 0.15, "isotope": "33S", "quadrupole_coupling_size_MHz": 22.9, "highest_NQR_line_MHz": 11.5}}}, "ground_state": {"method": "r²SCAN", "program": "dft", "energy_above_hull_meV_per_atom": 84, "magnetic_order": "antiferromagnetic"}, "notes_on_the_results": {"notes": ["By Löwdin's projections, Al's p orbital along the axis of Vzz holds 0.56 electrons, and the two across it 0.57 each on average. These counts move charge from anions to cations, so they compare only between sites with like neighbours, and to about 0.03 electron. In our tests an imbalance of under 0.2 electron followed the gradient poorly.", "The gradients are those of the magnetic state, whose order, uneven filling of the orbitals or slight distortion can give a site a gradient or an asymmetry that the structure's symmetry forbids. Where it makes a site's atoms differ, the largest is given. Vzz runs from −6.34 to −6.13 at In. An NQR line leaves out the hyperfine field of that order, which would split it.", "Where the asymmetry is near 1, Vzz's sign and axis say little.", "The remaining notes are on the crystal's structure and ground state.", "In its magnetic order, a distortion strains the crystal by up to 0.2%, which is averaged out in the structure that is given.", "Without a U, the gap in r²SCAN of a compound with moments on an open d shell can be several times too narrow."]}, "run_times": {"this_property": ["r²SCAN single point with electric field gradients (40 atoms, 54 k-points, spin-polarised): 1.9 min on 16 vCPUs (AMD EPYC).", "r²SCAN single point (40 atoms, 54 k-points, spin-polarised): 1.8 min on 16 vCPUs (AMD EPYC).", "Together these used 61 vCPU-minutes."]}}